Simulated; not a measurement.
{"formula": "TaB2", "space_group": "P6/mmm", "property": "dilute substitutional solute", "of": {"solute": "Zr", "on_the_site_of": "Ta"}, "method": {"name": "r²SCAN supercell, relaxed in a fixed cell and corrected for its strain", "program": "dft", "known_error": "In pure non-magnetic metals, plain r²SCAN missed 22 measured heats of solution by 0.13 eV on average and up to 0.5, 32 changes of volume by 0.6 Å³ and up to 3.8, with transition metals' the worst, and 18 bindings with a vacancy by 0.07 eV and up to 0.2, and all three heats at saturation were 0.3 to 0.7 eV too high; no compound was checked."}, "notes": ["One atom of Zr took the place of one of Ta in a supercell of 81 atoms that repeats every 9.3 Å, and the atoms were relaxed in the fixed cell.", "No site between the atoms was calculated. Each relaxation kept its starting symmetry, so a lower form with less would have been missed. Zero-point motion and the entropy of vibrations are left out.", "The values leave out spin–orbit coupling."], "values": {"replaces": "Ta", "heat_of_solution_from_its_element_eV": -2.51, "chemical_potential_of_the_replaced_atom_for_that_heat_from_its_element_eV": -1.32, "heat_of_solution_at_saturation_eV": -0.24, "change_of_volume_Å3_per_solute_atom": 2.9, "strongest_binding_with_a_neighbouring_vacancy_eV": -0.18, "that_vacancy_is_of": "Ta"}, "structure": {"cell": {"a": 3.09, "c": 3.306}, "sites": [["Ta", "1a", 0, 0, 0], ["B", "2d", "1/3", "2/3", 0.5]], "relaxed_in": "r²SCAN", "starting_structure": "a measured one from the Crystallography Open Database"}, "ground_state": {"method": "r²SCAN", "program": "dft", "energy_above_hull_meV_per_atom": 65, "magnetic_order": "none"}, "notes_on_the_results": {"notes": ["Its heat of solution on Ta is −2.51 eV, counted from ω-Zr (space group P6/mmm, lower in r²SCAN than its usual form), so dissolving it gives off heat. That is for the growth of the host that favours the solute most, with a chemical potential, counted from the element at 0 K, of −1.32 eV for Ta, in equilibrium with solid Ta₅B₁₂ from our own calculations. At saturation the heat on Ta is −0.24 eV, with chemical potentials, counted from the elements at 0 K, of −2.27 eV for Zr and −1.32 eV for Ta, in equilibrium with solid ZrB₂ from the Materials Project. With little or no cost even then, it may dissolve far beyond the dilute limit, or form a compound that isn't listed. The other elements' sites weren't calculated, and may be cheaper. The host lies 65 meV per atom above its competing phases, which set the chemical potentials. Its own atoms' are on average that much higher, and one element's may be several times that, which would shift the heats.", "Relaxing moves the nearest atoms: 12 B by 0.02 Å outwards on average. By the cell's stress and the host's bulk modulus, each atom of Zr would swell the crystal by 2.9 Å³, or 32% of a mean atom's volume. The Zr has next to no moment.", "Its binding energy with a vacancy of Ta at 3.31 Å is −0.18 eV, so they repel. There the Zr, which is on Ta, hardly moves towards the empty site or away. With other neighbours it is −0.21 eV for Ta at 3.09 Å and −0.27 eV for B at 2.43 Å. Each is counted from the solute and the vacancy in cells of their own, with every cell corrected for its strain. A lone vacancy takes −1.26 eV on Ta and −1.06 eV on B, in the growth for which the heat of solution is given."]}, "run_times": {"this_property": ["Choice of a supercell: 3 s on 16 vCPUs (AMD EPYC).", "r²SCAN single point, 3 runs (3 atoms, 7,938 k-points): 9 to 10 s each on 4 vCPUs, summing to 29 s.", "r²SCAN single point, 15 runs: from 24 s (81 atoms, 3×3×3 k-mesh, spin-polarised) to 4.2 min (80 atoms, 294 k-points) on 16 vCPUs (AMD EPYC), summing to 22 min.", "r²SCAN relaxation in a fixed cell, 12 runs (3×3×3 k-mesh): from 18 s to 66 s (both of those: 81 atoms, 4 steps) on 16 vCPUs (AMD EPYC), summing to 7.2 min.", "Together these used 7.8 vCPU-hours.", "Its runs, timed or not, include those on the perfect crystal, but not any shared ones behind its elements' energies and its competing phases."]}}